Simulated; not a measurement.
{"formula": "Ag2SnSeS2", "space_group": "Cmc2_1", "property": "phonon spectrum", "method": {"name": "harmonic phonons by finite displacements in r²SCAN+rVV10", "program": "The DFT code for the forces and phonopy 4.13 for the interpolation, with our own scripts for the force constants and sums", "known_error": "In our tests of r²SCAN on insulators without moments, the highest optical frequency at Γ, without any longitudinal shift, was typically 1.3% from the measured one (91 crystals) and the entropy at 298 K 1.2% (62), with nine in ten within about 6 and 4%, but one soft polar mode was 30% too low."}, "notes": ["The force constants are from frozen waves at 6 distinct wavevectors, on a superlattice that is at least 13 Å across.", "The LO–TO splitting is from Born charges and ε∞ found by perturbation theory with r²SCAN.", "The optical frequencies at Γ are without the shift of the longitudinal modes.", "The sums over the modes are given whether or not the crystal survives to each temperature, and leave out anharmonicity and thermal expansion.", "An instability between the calculated wavevectors could be missed, as could a weak one to a uniform strain.", "The Debye temperature is that of a Debye spectrum with the same mean frequency, and can lie far from the usual one, which rests on the sound waves.", "The dispersion's lines are in the reciprocal axes of the conventional cell, and run from Γ up to the wave that doubles the primitive cell. A point with * is interpolated, which is least sure for the lowest branches, and can make a real mode imaginary. At ζ = 0 the longitudinal modes have their shift for that direction.", "Wavevectors q are in the reciprocal axes of the conventional cell.", "The values leave out spin–orbit coupling.", "The remaining notes are on the crystal's structure and ground state.", "r²SCAN+rVV10 puts Cu's and Ag's filled d levels too high, so such a compound's gap is typically 0.6 to 1.1 eV too narrow, and can close."], "caution": "Some of these results are doubtful; see the notes after them.", "structure": {"cell": {"a": 12.276, "b": 7.176, "c": 6.844}, "sites": [["Ag", "8b", 0.174, 0.1447, 0], ["Sn", "4a", 0, 0.3287, 0.4623], ["Se", "4a", 0, 0.3275, 0.8449], ["S", "8b", 0.164, 0.1797, 0.3644]], "relaxed_in": "r²SCAN+rVV10", "starting_structure": "a calculated one from the Alexandria database"}, "values": {"has_imaginary_modes": null, "highest_frequency_cm-1": 381, "optical_frequencies_at_gamma_cm-1": [20, 23, 24, 28, 43, 49, 49, 55, 59, 67, 96, 97, 102, 115, 117, 121, 131, 179, 194, 195, 208, 220, 220, 223, 226, 236, 240, 243, 250, 343, 354, 362, 364], "highest_longitudinal_frequency_at_gamma_cm-1": 381, "frequencies_at_zone_boundary_cm-1": {"q = (0, 0, 1/2)": [5, 5, 22, 22, 24, 24, 42, 42, 50, 50, 58, 58, 83, 83, 104, 104, 111, 111, 127, 127, 192, 192, 209, 209, 222, 222, 227, 227, 237, 237, 245, 245, 350, 350, 363, 363], "q = (1/2, 1/2, 0)": [15, 18, 22, 28, 31, 35, 40, 41, 47, 49, 60, 63, 76, 80, 107, 107, 111, 112, 123, 128, 179, 194, 202, 211, 216, 223, 227, 229, 230, 241, 247, 249, 348, 352, 365, 372], "q = (1/2, 1/2, 1/2)": [16, 16, 23, 23, 33, 33, 44, 44, 50, 50, 55, 55, 93, 93, 103, 103, 113, 113, 125, 125, 191, 191, 207, 207, 222, 222, 230, 230, 234, 234, 245, 245, 349, 349, 367, 367], "q = (1, 0, 0)": [22, 23, 27, 30, 32, 32, 33, 36, 38, 58, 64, 64, 79, 87, 97, 106, 112, 114, 122, 125, 179, 194, 199, 211, 213, 217, 228, 234, 237, 244, 244, 245, 341, 352, 365, 380], "q = (1, 0, 1/2)": [23, 23, 24, 24, 33, 33, 42, 42, 46, 46, 57, 57, 93, 93, 108, 108, 109, 109, 123, 123, 191, 191, 208, 208, 223, 223, 230, 230, 233, 233, 245, 245, 347, 347, 371, 371]}, "dispersion_cm-1": {"(ζ, 0, 0)": {"ζ = 0": [0, 0, 0, 20, 23, 24, 29, 44, 49, 49, 55, 59, 67, 96, 97, 105, 115, 117, 121, 132, 179, 194, 195, 208, 220, 223, 226, 227, 236, 240, 243, 250, 343, 354, 363, 381], "ζ = 1/2*": [17, 21, 24, 27, 29, 30, 38, 38, 42, 56, 56, 62, 66, 95, 96, 106, 113, 116, 121, 128, 179, 194, 196, 210, 213, 221, 227, 229, 239, 240, 244, 248, 342, 353, 364, 381], "ζ = 1": [22, 23, 27, 30, 32, 32, 33, 36, 38, 58, 64, 64, 79, 87, 97, 106, 112, 114, 122, 125, 179, 194, 199, 211, 213, 217, 228, 234, 237, 244, 244, 245, 341, 352, 365, 380]}, "(0, ζ, 0)": {"ζ = 0": [0, 0, 0, 20, 23, 24, 28, 43, 49, 49, 55, 60, 67, 96, 97, 102, 115, 117, 121, 131, 179, 194, 197, 217, 220, 223, 226, 229, 236, 240, 243, 250, 350, 354, 363, 364], "ζ = 1/2*": [14, 21, 22, 25, 31, 33, 41, 42, 45, 50, 59, 62, 69, 88, 106, 108, 111, 111, 122, 130, 179, 194, 202, 213, 213, 225, 227, 228, 231, 242, 244, 250, 349, 352, 364, 371], "ζ = 1": [22, 23, 27, 30, 32, 32, 33, 36, 38, 58, 64, 64, 79, 87, 97, 106, 112, 114, 122, 125, 179, 194, 199, 211, 213, 217, 228, 234, 237, 244, 244, 245, 341, 352, 365, 380]}, "(0, 0, ζ)": {"ζ = 0": [0, 0, 0, 20, 24, 24, 28, 43, 49, 49, 55, 59, 67, 96, 97, 102, 115, 117, 121, 131, 180, 195, 208, 216, 220, 220, 223, 229, 236, 243, 243, 250, 343, 356, 363, 364], "ζ = 1/4*": [14, 14, 15, 23, 23, 24, 40, 44, 48, 51, 54, 57, 64, 94, 100, 105, 112, 116, 123, 130, 183, 196, 207, 214, 220, 221, 223, 230, 235, 241, 242, 249, 345, 354, 363, 363], "ζ = 1/2": [5, 5, 22, 22, 24, 24, 42, 42, 50, 50, 58, 58, 83, 83, 104, 104, 111, 111, 127, 127, 192, 192, 209, 209, 222, 222, 227, 227, 237, 237, 245, 245, 350, 350, 363, 363]}}, "density_of_states": {"bin_width_cm-1": 20, "percent_of_modes": [5, 14, 14, 3, 4, 11, 6, 0, 1, 5, 8, 13, 7, 0, 0, 0, 0, 6, 6, 0]}, "mean_frequency_cm-1": 149, "mean_frequency_by_element_cm-1": {"Ag": 66, "Sn": 137, "Se": 138, "S": 244}, "debye_temperature_of_the_mean_frequency_K": 287, "widest_gap_cm-1": 91, "branch_groups": [{"branches": 20, "range_cm-1": [0, 132], "kinetic_energy_percent": {"Ag": 56, "Sn": 20, "Se": 17}}, {"branches": 12, "range_cm-1": [178, 250], "kinetic_energy_percent": {"S": 60, "Se": 21, "Sn": 12}}, {"branches": 2, "range_cm-1": [341, 356], "kinetic_energy_percent": {"S": 89, "Sn": 11}}, {"branches": 2, "range_cm-1": [362, 381], "kinetic_energy_percent": {"S": 77, "Sn": 23}}], "zero_point_energy_meV_per_atom": 27.8, "vibrational_free_energy_meV_per_atom": {"50 K": 25, "100 K": 17, "200 K": -11, "298 K": -50, "600 K": -213, "1000 K": -488}, "vibrational_entropy_J_per_K_mol_atoms": {"50 K": 10.4, "100 K": 19.9, "200 K": 33.6, "298 K": 42.7, "600 K": 59.5, "1000 K": 72.1}, "isochoric_heat_capacity_J_per_K_mol_atoms": {"50 K": 10.8, "100 K": 16.9, "200 K": 21.9, "298 K": 23.4, "600 K": 24.5, "1000 K": 24.8}, "isochoric_specific_heat_at_298_K_J_per_g_K": 0.295, "mean_on_site_force_constant_N_per_m": {"Ag": 48, "Sn": 200, "Se": 107, "S": 129}, "rms_displacement_along_one_axis_at_298_K_Å": null, "rms_displacement_along_one_axis_at_0_K_Å": null, "rms_displacement_by_axis_at_298_K_Å": null}, "ground_state": {"method": "r²SCAN+rVV10", "program": "dft", "energy_above_hull_meV_per_atom": 40, "magnetic_order": "none"}, "notes_on_the_results": {"notes": ["The mode of 5 cm⁻¹ at q = (0, 0, 1/2) is within the calculation's noise of zero, and so might be imaginary.", "The zone's boundary is listed only where a wave doubles the cell. The softest mode there has 80% of its kinetic energy on Ag and 12% on S. Ag moves furthest.", "A mode at Γ or on the zone's boundary is too soft, beside the calculation's noise, to be sure of its frequency or that it's real, so the displacements are unsettled and may be far off, and the sums at 50 to 200 K are less sure than the rest."]}, "run_times": {"this_property": ["r²SCAN+rVV10 single point, 90 runs: from 24 s (12 atoms, 6×6×6 k-mesh) to 2.0 min (24 atoms, 108 k-points) on 16 vCPUs (AMD EPYC), summing to 85 min.", "r²SCAN DFPT permittivity and Born charges with their ground state (12 atoms, 128 k-points, further k-points of its own for the field's response): 89 s on 16 vCPUs (AMD EPYC).", "phonopy, phonon spectrum and thermal properties from given force constants (12 atoms): 2 s on 4 vCPUs (AMD EPYC).", "phonopy, phonon density of states from given force constants (12 atoms): 2 s on 4 vCPUs (AMD EPYC).", "phonopy, phonon dispersion from given force constants (12 atoms): 2 s on 4 vCPUs (AMD EPYC).", "Together these used 23 vCPU-hours."]}}